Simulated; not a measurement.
{"formula": "TaSi", "space_group": "P2_13", "property": "Bader charges", "method": {"name": "r²SCAN, with Bader's analysis of the density", "program": "our DFT code", "known_error": "In our tests on over 100 crystals, our DFT code's and VASP's mean charges of an element differed by 0.01 e in the median, and by about 0.3 e at most, in perchlorates, where our DFT code's match a calculation with all the electrons."}, "notes": ["A Bader charge is not an oxidation state: in a salt it's usually smaller, and in an alloy it also counts how the atoms share the space.", "Our own script averages the atoms' charges, and gives any maximum of the density on a bond between two like atoms of a non-metal or metalloid to those atoms.", "Electrons between the atoms, as in an electride, count as an atom's unless the density has a maximum there.", "The values leave out spin–orbit coupling."], "structure": {"cell": {"a": 5.016}, "sites": [["Ta", "4a", 0.1105, 0.1105, 0.1105], ["Si", "4a", 0.4032, 0.4032, 0.4032]], "relaxed_in": "r²SCAN", "starting_structure": "a calculated one from the Open Quantum Materials Database"}, "values": {"mean_charges_e": {"Ta": 0.88, "Si": -0.88}, "mean_basin_volumes_Å3": {"Ta": 14.8, "Si": 16.8}}, "ground_state": {"method": "r²SCAN", "program": "our DFT code", "energy_above_hull_meV_per_atom": 118, "magnetic_order": "none"}, "run_times": {"this_property": ["Our DFT code, r²SCAN single point with Bader charges (8 atoms, 686 k-points): 39 s on 4 vCPUs (AMD EPYC)."]}}